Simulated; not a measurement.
{"formula": "SrAgRhF6", "space_group": "P312", "property": "refractive index and optical absorption", "method": {"name": "r²SCAN by independent particles, moved to HSE06's gap, without excitons, local fields, phonons or spin–orbit coupling", "program": "dft", "known_error": "In our tests on 54 crystals with direct gaps over 1.2 eV, it missed the refractive index measured below the gap by 3% on average, while Abbe numbers were about a quarter too high, and absorption near the edge was often only half the measured."}, "notes": ["If this gap lies between the filled and the empty d levels of Rh, excitations within that shell can absorb light far below it.", "The onsets share the error of HSE06's gap. In our tests on 13 compounds of Ru, Rh or Os without moments, to which it gave under 2.3 eV, HSE06's gap was always wider than the measured one, by 0.35 eV on average.", "Coordinates of k are in the reciprocal axes of the conventional cell.", "The remaining notes are on the crystal's structure and ground state.", "r²SCAN puts Cu's and Ag's filled d levels too high, so such a compound's gap is typically 1 to 2 eV too narrow, and can close."], "caution": "Some of these results are doubtful; see the notes after them.", "structure": {"cell": {"a": 5.774, "c": 4.96}, "sites": [["Ag", "1a", 0, 0, 0], ["Sr", "1d", "1/3", "2/3", 0.5], ["Rh", "1e", "2/3", "1/3", 0], ["F", "6l", 0.3882, 0.0447, 0.7728]], "relaxed_in": "r²SCAN", "starting_structure": "a calculated one from the Alexandria database"}, "values": {"refractive_index_at_long_wavelengths": 1.58, "electronic_permittivity": 2.5, "refractive_index_at_589_nm": 1.6, "refractive_index_at_589_nm_by_polarisation": {"across c": 1.61, "along c": 1.58}, "birefringence_at_long_wavelengths": 0.027, "birefringence_at_589_nm": 0.031, "abbe_number": 47, "onset_of_direct_absorption_at_1_per_μm_eV": 4.34, "onset_above_band_gap_eV": 0.06, "onset_of_direct_absorption_at_10_per_μm_eV": 7.81, "direct_absorption_at_589_nm_per_μm": 0, "efficiency_of_an_ideal_solar_cell_0.5_μm_thick_by_direct_absorption_percent": 0.0}, "ground_state": {"method": "r²SCAN", "program": "dft", "energy_above_hull_meV_per_atom": 49, "magnetic_order": "none"}, "notes_on_the_results": {"notes": ["Every transition is moved up by 1.78 eV, which makes the least direct gap 4.32 eV, as in HSE06. The band gap in HSE06 is 4.28 eV, and without phonons nothing is absorbed between the two.", "The transition across r²SCAN's least direct gap, at a point near k = (0.34, 0.33, 0.04), is forbidden or nearly so: its Kane energy 2|p|²/m is under 0.01 eV. No transition at that point up to 3.0 eV higher has a mean Kane energy of 1 eV.", "The polarisations' onsets lie close together: their spread, from where one reaches 1 per μm to where all do, is 0.06 eV.", "Up to 11 eV, the mean ε₂, smoothed, has peaks of 0.49 at 4.5 eV, 0.25 at 5.5 eV, 4.4 at 8.5 eV and 7.7 at 9.2 eV.", "Spin–orbit coupling, which is left out, narrows the band gap by 0.06 eV, and may move the onsets by as much."]}, "run_times": {"this_property": ["HSE06 single point with band energies (9 atoms, 80 k-points, bands at 8 k-points): 29 s on 16 vCPUs (AMD EPYC).", "r²SCAN single point with independent-particle optics, 2 runs (9 atoms, 150 k-points): 13 s (1 k-point for the optics, 26 empty bands) and 6.0 min (41 empty bands) on 4 vCPUs (AMD EPYC).", "Together these used 33 vCPU-minutes."]}}